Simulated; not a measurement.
{"formula": "ScTiRuO6", "space_group": "P-31c", "property": "Mössbauer parameters", "of": {"nucleus": "99Ru"}, "method": {"name": "r²SCAN", "program": "dft", "known_error": "In our tests its isomer shifts missed 11 measured ones by 0.06 mm/s on average, of a range of 1.9."}, "notes": ["The parameters are for atoms at rest. Velocities are for the γ ray of 89.4 keV. The coupling is eQVzz, for the excited level's tabulated quadrupole moment Q of +231 mb (Stone, IAEA, INDC(NDS)-0833, 2021).", "The hyperfine field rests on the calculated magnetic order, leaves out its orbital and dipolar parts, which can be as large, and isn't given as a value. In our tests on two oxides, with parallel spins, it was 0.9 and 2.9 times the measured one.", "The isomer shift is against Ru metal, from the density at the nucleus by a straight line that is fitted to the measured shifts of 11 sites. Four of those are complex ions, which we calculated in salts of our own choice. We haven't compared this nucleus's calculated couplings with measured ones.", "The gradients are those of the magnetic state, whose order, uneven filling of the orbitals or slight distortion can give a site a gradient or an asymmetry that the structure's symmetry forbids.", "The gradient at Ru depends on how its open d shell is filled, which spin–orbit coupling, left out here, can change. In our tests on four salts of Fe with nearly degenerate d orbitals, the splittings were mostly 1.6 to 3 times too large.", "The remaining notes are on the crystal's structure and ground state.", "A non-collinear magnetic order, of which none was calculated, may be lower.", "r²SCAN can choose the wrong magnetic order, or give one to a crystal that really has none."], "caution": "The crystal's structure or ground state is in some doubt; see the notes after the results.", "structure": {"cell": {"a": 5.022, "c": 9.134}, "sites": [["Sc", "2b", 0, 0, 0], ["Ti", "2c", "1/3", "2/3", 0.25], ["Ru", "2d", "2/3", "1/3", 0.25], ["O", "12i", -0.0013, 0.3467, 0.1343]], "relaxed_in": "r²SCAN", "starting_structure": "a calculated one from the Alexandria database"}, "values": {"sites": {"Ru": {"isomer_shift_mm_per_s": 0.04, "quadrupole_coupling_mm_per_s": 0.02, "Vzz_1e21_V_per_m2": 0.31, "asymmetry": 0.47, "Vzz_axis": "along c", "contact_hyperfine_field_T": null}}}, "ground_state": {"method": "r²SCAN", "program": "dft", "energy_above_hull_meV_per_atom": 13, "magnetic_order": "antiferromagnetic"}, "notes_on_the_results": {"notes": ["At Ru the calculation gives a contact hyperfine field of size 47.3 T.", "By Löwdin's projections, Ru's d orbitals hold 5.95 electrons, and dxy + dx²−y² − (dxz + dyz)/2 − dz² is −0.05, with z along the axis of Vzz. These counts move charge from anions to cations, so they compare only between sites with like neighbours, and to about 0.03 electron. A positive imbalance makes Vzz more positive, but uneven p orbitals, which aren't counted, often outweigh it.", "The remaining notes are on the crystal's structure and ground state.", "Without a U, the gap in r²SCAN of a compound with moments on an open d shell can be several times too narrow.", "The ground state leaves out spin–orbit coupling, which is strong on Ru, and can change or remove the moments, and with them the order and any gap."]}, "run_times": {"this_property": ["r²SCAN single point with electric field gradients (72 atoms, 64 k-points, spin-polarised): 2.6 min on 16 vCPUs (AMD EPYC).", "r²SCAN single point (72 atoms, 64 k-points, spin-polarised): 3.4 min on 16 vCPUs (AMD EPYC).", "Together these used 96 vCPU-minutes."]}}